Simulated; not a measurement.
{"formula": "Y6PdSb2", "space_group": "P-62m", "property": "magnetic ground state among collinear orders", "method": {"name": "r²SCAN+rVV10", "program": "dft", "known_error": "On metals with no moment on V to Ni or in an f shell in our tests, it told rightly whether a magnet has a net moment or is an antiferromagnet in 4 of 7, gave moments to 7 of 18 that have no magnetic order, and made weak magnets' moments several times too large. Its competing phases and elements may have used any of our builds. Put on one zero, their energies agreed within 0.13 meV per atom in nine of ten, but about one magnetic run in fifty ended in another state."}, "notes": ["The moments are spins alone, and a site's is that within a sphere whose radius is about 0.4 of its atom's shortest bond.", "A label such as Y1 counts that element's sites, in the structure's order.", "The values with spin–orbit coupling rest on a further run, with no atom moved and the spins started along c. All the others leave it out.", "The polarisation is averaged over about 0.1 eV.", "r²SCAN+rVV10 can give a metal moments that are too large, or that the real one lacks, and can choose the wrong order."], "caution": "Some of these results are doubtful; see the notes after them.", "structure": {"cell": {"a": 8.314, "c": 4.117}, "sites": [["Y", "3f", 0.4068, 0, 0], ["Y", "3g", 0.7558, 0, 0.5], ["Pd", "1a", 0, 0, 0], ["Sb", "2d", "1/3", "2/3", 0.5]], "relaxed_in": "r²SCAN+rVV10", "starting_structure": "a calculated one from the Alexandria database"}, "values": {"magnetic_order": "ferromagnetic", "kind_of_order_is_decided_in_this_method": true, "net_moment_μB_per_formula_unit": 4.44, "magnetisation_T": 0.21, "site_moments_μB": {"Y1": 0.38, "Y2": 0.23, "Pd": 0.1}, "spin_polarisation_at_fermi_level_percent": 22, "with_spin_orbit": {"sizes_of_spin_moments_μB": {"Y": {"from": 0.23, "to": 0.39}}, "net_spin_moment_μB_per_formula_unit": 4.52}, "without_it_on_the_same_k_points": {"sizes_of_spin_moments_μB": {"Y": {"from": 0.23, "to": 0.39}}, "net_spin_moment_μB_per_formula_unit": 4.52}, "list_of_orders": [{"order": "parallel spins", "energy_meV_per_magnetic_atom": 0}, {"order": "spins opposed in 2/3 of the Y2–Y2 pairs at 5.55 Å (0.2 μB on only 2/3 of the Y)", "energy_meV_per_magnetic_atom": 19.8}, {"order": "no moments", "energy_meV_per_magnetic_atom": 60}]}, "ground_state": {"method": "r²SCAN+rVV10", "program": "dft", "energy_above_hull_meV_per_atom": 0}, "notes_on_the_results": {"notes": ["By their coarse meshes of k-points, the list's energies can be several meV off.", "This is the lowest state found from eight collinear starts. The list's distances and energies, per Y, are from rougher runs with fewer k-points, on the structure relaxed from parallel spins. With the two compared states relaxed and with the full k-points, the best other state lies 19.9 meV per Y higher."]}}